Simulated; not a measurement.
{"formula": "Gd2Co3Si5", "space_group": "Ibam", "property": "relaxed structure and formation energy", "method": {"name": "r²SCAN", "program": "dft", "known_error": "On magnetic metals in our tests, it missed measured formation enthalpies by 0.08 eV per atom and volumes by 2% on average. Its competing phases and elements may have used one too. Put on one zero, their energies agreed within 0.13 meV per atom in nine of ten, but about one magnetic run in fifty ended in another state."}, "notes": ["A learned potential took the relaxation's first steps, and DFT finished it. No distortion of lower symmetry was looked for, except any that an order of spins or orbitals brings, so the crystal may be unstable against one.", "The hull is built from a list of measured and predicted phases of these elements, in the same method. Most of those were relaxed by a learned potential and then loosely by DFT, which in a few left the potential's cell as it was.", "In our tests the cohesive energies of 22 transition metals missed by 0.4 eV per atom on average, and a compound carries its elements' errors in proportion.", "The states at the Fermi level are averaged over about 0.1 eV.", "A label such as Co1 counts that element's sites, in the structure's order.", "r²SCAN puts the magnetic metals Cr, Fe and Co too low in energy beside many of their compounds, so one that has been made can seem unstable, most of all where that element is among its competing phases. In our tests, the formation energies of CoSb, Co₂P, Zr₂Co, HfCo₂, FeGe, FeSi and Cr₃Si lay about 0.1 to 0.2 eV per atom above measured ones, but those of Pt's alloys with Cr or Fe (CrPt₃, FePt, FePt₃ and Fe₃Pt) lay about as far below.", "r²SCAN can give a metal moments that are too large, or that the real one lacks, and can choose the wrong order."], "caution": "Some of these results are doubtful; see the notes after them.", "values": {"formation_energy_eV_per_atom": -0.681, "energy_above_hull_meV_per_atom": 6, "cohesive_energy_eV_per_atom": 5.24, "band_gap_eV": 0.0, "states_at_fermi_level_per_eV_per_atom": 0.49, "unenhanced_sommerfeld_coefficient_mJ_per_K2_per_mol_of_atoms": 1.16, "density_g_per_cm3": 7.06, "volume_Å3_per_atom": 14.86, "magnetic_order": "antiferromagnetic", "kind_of_order_is_decided_in_this_method": false, "net_moment_μB_per_formula_unit": 0.0, "dimensions_of_bonding": 3, "is_polar": false, "nearest_neighbours_Å": {"Co–Si": 2.28, "Gd–Si": 2.84}, "neighbours": {"Gd": "10 Si at 2.84 to 3.09 Å and 7 Co at 2.99 to 3.28 Å", "Co1": "6 Si (4 at 2.32 and 2 at 2.58 Å), 2 Co at 2.77 Å and 4 Gd at 3.25 Å", "Co2": "5 Si (1 at 2.28, 2 at 2.30 and 2 at 2.32 Å) and 5 Gd at 2.99 to 3.28 Å", "Si1": "4 Co at 2.32 Å, 2 Si at 2.77 Å and 4 Gd at 3.02 Å", "Si2": "3 Co (2 at 2.30 and 1 at 2.58 Å), 4 Si (2 at 2.49 and 2 at 2.77 Å) and 4 Gd (2 at 3.05 and 2 at 3.07 Å) [1 more Si at 3.06 Å]", "Si3": "3 Co (1 at 2.28 and 2 at 2.32 Å), 2 Si at 2.49 Å and 4 Gd (1 at 2.84, 2 at 2.99 and 1 at 3.09 Å)"}, "shortest_distances_of_other_pairs_Å": {"Gd–Gd": 3.84}, "lowest_mixture_of_other_formulas": [{"formula": "GdCoSi2", "space_group": "P2_1/m", "share_of_atoms": 0.6, "formation_energy_eV_per_atom": -0.725, "structure_is_by_analogy": true}, {"formula": "GdCo2Si2", "space_group": "I4/mmm", "share_of_atoms": 0.25, "formation_energy_eV_per_atom": -0.726, "structure_is_from": "the Materials Project"}, {"formula": "CoSi2", "space_group": "Fm-3m", "share_of_atoms": 0.15, "formation_energy_eV_per_atom": -0.401, "structure_is_from": "the Materials Project"}], "energy_above_that_mixture_meV_per_atom": -4}, "structure": {"cell": {"a": 9.497, "b": 11.284, "c": 5.545}, "sites": [["Gd", "8j", 0.2345, 0.3669, 0], ["Co", "4a", 0, 0, 0.25], ["Co", "8j", 0.1088, 0.6374, 0], ["Si", "4b", 0.5, 0, 0.25], ["Si", "8g", 0, 0.2286, 0.25], ["Si", "8j", 0.1553, 0.1009, 0]], "relaxed_in": "r²SCAN", "before_relaxation": {"source": "a calculated one from the Open Quantum Materials Database", "space_group": "Ibam", "cell": {"a": 9.554, "b": 11.262, "c": 5.568}, "sites": [["Gd", "8j", 0.2344, 0.3668, 0], ["Co", "4a", 0, 0, 0.25], ["Co", "8j", 0.1094, 0.6373, 0], ["Si", "4b", 0.5, 0, 0.25], ["Si", "8g", 0, 0.2285, 0.25], ["Si", "8j", 0.1562, 0.1017, 0]]}}, "notes_on_the_results": {"notes": ["The formation energy is relative to ferromagnetic hcp Gd, ferromagnetic fcc Co (lower in r²SCAN than its usual form) and diamond Si.", "The crystal lies 6 meV per atom above another structure of this formula, one built by analogy with a form of Tb₂Co₃Si₅, in space group C2/c. That structure has a formation energy of −0.687 eV per atom and 14.8 Å³ per atom, and is listed with 20 atoms in its primitive cell. On its own mesh of k-points, that structure's gap is zero in r²SCAN.", "The relaxed crystal is itself among the listed phases, one built by analogy with a form of Tb₂Co₃Si₅.", "The magnetic order is undecided, since the lowest states are too close to rank with confidence."]}, "run_times": {"relaxation_and_ground_state": ["r²SCAN single point (20 atoms, 32 k-points, spin-polarised): 25 s on 4 vCPUs (AMD EPYC).", "r²SCAN single point, 14 runs (spin-polarised): from 16 s (20 atoms, 192 k-points, light settings) to 1.7 min (40 atoms, 96 k-points, light settings) on 16 vCPUs (AMD EPYC), summing to 10 min.", "r²SCAN relaxation, 2 runs (spin-polarised): 39 s (20 atoms, 144 k-points, 6 steps) and 2.2 min (40 atoms, 180 k-points, 4 steps) on 16 vCPUs (AMD EPYC).", "r²SCAN single point, 8 runs (spin-polarised, light settings): from 73 s (40 atoms, 96 k-points) to 6.8 min (20 atoms, 192 k-points) on 16 vCPUs (AMD EPYC), summing to 26 min.", "r²SCAN single point with band energies (40 atoms, 180 k-points, bands at 102 k-points, spin-polarised): 2.7 min on 16 vCPUs (AMD EPYC).", "Together these used 11 vCPU-hours."]}}